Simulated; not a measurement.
{"formula": "C12H9ClFNO3", "space_group": "P-1", "property": "electric field gradients and quadrupole couplings", "method": {"name": "r²SCAN+rVV10", "program": "dft", "known_error": "In our tests on 74 crystals, 83 quadrupole couplings of various elements lay typically 10% from the measured ones, and within 25% four times in five, though small ones can be far off."}, "notes": ["The gradients are for atoms at rest. Vzz is the tensor's principal value of largest size. A coupling is the size of eQVzz/h, for the isotope's tabulated quadrupole moment Q (Stone, IAEA, INDC(NDS)-0833, 2021). A site's number counts its element's sites in the structure's order.", "Our tests had no ²H, and no ¹⁴N in a molecule. Where water or a CH₃, NH₃ or NH₄ group turns, a measured coupling is an average, and can be far smaller.", "The remaining notes are on the crystal's structure and ground state.", "In a crystal of molecules, the gap in r²SCAN+rVV10 was typically 35 to 45% narrower than by G₀W₀ in our tests."], "caution": "Some of these results are doubtful; see the notes after them.", "structure": {"cell": {"a": 6.921, "b": 8.728, "c": 9.313, "alpha": 70.31, "beta": 77.01, "gamma": 82.69}, "sites": [["C", "2i", 0.1298, 0.1492, 0.315], ["C", "2i", 0.1572, 0.2082, 0.0369], ["C", "2i", 0.1743, 0.2303, 0.7636], ["C", "2i", 0.1956, 0.3019, 0.8823], ["C", "2i", 0.2168, 0.4211, 0.1223], ["C", "2i", 0.2457, 0.4676, 0.8394], ["C", "2i", 0.226, 0.4795, 0.2432], ["C", "2i", 0.2556, 0.5248, 0.9669], ["C", "2i", 0.2783, 0.6372, 0.2081], ["C", "2i", 0.3046, 0.6853, 0.9343], ["C", "2i", 0.3189, 0.0886, 0.3792], ["C", "2i", 0.3186, 0.7391, 0.0535], ["H", "2i", 0.025, 0.2125, 0.3858], ["H", "2i", 0.0553, 0.0482, 0.3112], ["H", "2i", 0.1123, 0.0846, 0.0701], ["H", "2i", 0.1953, 0.4047, 0.3638], ["H", "2i", 0.2468, 0.4382, 0.6215], ["H", "2i", 0.2811, 0.0011, 0.4956], ["H", "2i", 0.3317, 0.7653, 0.8152], ["H", "2i", 0.3921, 0.1865, 0.3903], ["H", "2i", 0.4227, 0.0276, 0.306], ["O", "2i", 0.1256, 0.0916, 0.7942], ["O", "2i", 0.2101, 0.3302, 0.618], ["O", "2i", 0.2783, 0.5607, 0.7009], ["N", "2i", 0.1679, 0.2619, 0.1534], ["Cl", "2i", 0.2979, 0.7094, 0.3534], ["F", "2i", 0.3736, 0.8894, 0.0239]], "relaxed_in": "r²SCAN+rVV10", "starting_structure": "a measured one from the Crystallography Open Database"}, "values": {"sites": {"C1": {"Vzz_1e21_V_per_m2": 4.07, "asymmetry": 0.27}, "C2": {"Vzz_1e21_V_per_m2": -3.82, "asymmetry": 0.91}, "C3": {"Vzz_1e21_V_per_m2": 3.25, "asymmetry": 0.83}, "C4": {"Vzz_1e21_V_per_m2": -0.63, "asymmetry": 0.94}, "C5": {"Vzz_1e21_V_per_m2": -2.58, "asymmetry": 0.1}, "C6": {"Vzz_1e21_V_per_m2": 3.82, "asymmetry": 0.4}, "C7": {"Vzz_1e21_V_per_m2": 2.18, "asymmetry": 0.47}, "C8": {"Vzz_1e21_V_per_m2": 1.83, "asymmetry": 0.19}, "C9": {"Vzz_1e21_V_per_m2": -3.03, "asymmetry": 0.63}, "C10": {"Vzz_1e21_V_per_m2": 2.55, "asymmetry": 0.2}, "C11": {"Vzz_1e21_V_per_m2": 1.03, "asymmetry": 0.2}, "C12": {"Vzz_1e21_V_per_m2": -3.77, "asymmetry": 0.98}, "H1": {"Vzz_1e21_V_per_m2": 2.65, "asymmetry": 0.07, "isotope": "2H", "quadrupole_coupling_size_MHz": 0.183, "highest_NQR_line_MHz": 0.141}, "H2": {"Vzz_1e21_V_per_m2": 2.57, "asymmetry": 0.1, "isotope": "2H", "quadrupole_coupling_size_MHz": 0.177, "highest_NQR_line_MHz": 0.137}, "H3": {"Vzz_1e21_V_per_m2": 2.65, "asymmetry": 0.08, "isotope": "2H", "quadrupole_coupling_size_MHz": 0.183, "highest_NQR_line_MHz": 0.141}, "H4": {"Vzz_1e21_V_per_m2": 2.76, "asymmetry": 0.1, "isotope": "2H", "quadrupole_coupling_size_MHz": 0.191, "highest_NQR_line_MHz": 0.148}, "H5": {"Vzz_1e21_V_per_m2": 2.05, "asymmetry": 0.25, "isotope": "2H", "quadrupole_coupling_size_MHz": 0.142, "highest_NQR_line_MHz": 0.115}, "H6": {"Vzz_1e21_V_per_m2": 2.8, "asymmetry": 0.04, "isotope": "2H", "quadrupole_coupling_size_MHz": 0.193, "highest_NQR_line_MHz": 0.147}, "H7": {"Vzz_1e21_V_per_m2": 2.87, "asymmetry": 0.04, "isotope": "2H", "quadrupole_coupling_size_MHz": 0.198, "highest_NQR_line_MHz": 0.151}, "H8": {"Vzz_1e21_V_per_m2": 2.77, "asymmetry": 0.04, "isotope": "2H", "quadrupole_coupling_size_MHz": 0.191, "highest_NQR_line_MHz": 0.145}, "H9": {"Vzz_1e21_V_per_m2": 2.76, "asymmetry": 0.02, "isotope": "2H", "quadrupole_coupling_size_MHz": 0.191, "highest_NQR_line_MHz": 0.144}, "O1": {"Vzz_1e21_V_per_m2": -14.2, "asymmetry": 0.17, "isotope": "17O", "quadrupole_coupling_size_MHz": 8.81, "highest_NQR_line_MHz": 2.63}, "O2": {"Vzz_1e21_V_per_m2": 11.9, "asymmetry": 0.26, "isotope": "17O", "quadrupole_coupling_size_MHz": 7.36, "highest_NQR_line_MHz": 2.18}, "O3": {"Vzz_1e21_V_per_m2": -12.9, "asymmetry": 0.52, "isotope": "17O", "quadrupole_coupling_size_MHz": 8.0, "highest_NQR_line_MHz": 2.29}, "N": {"Vzz_1e21_V_per_m2": -5.27, "asymmetry": 0.18, "isotope": "14N", "quadrupole_coupling_size_MHz": 2.61, "highest_NQR_line_MHz": 2.07}, "Cl": {"Vzz_1e21_V_per_m2": 36.7, "asymmetry": 0.18, "Vzz_axis": "towards a neighbouring C", "isotope": "35Cl", "quadrupole_coupling_size_MHz": 72.5, "highest_NQR_line_MHz": 36.4}, "F": {"Vzz_1e21_V_per_m2": 27.8, "asymmetry": 0.19}}}, "ground_state": {"method": "r²SCAN+rVV10", "program": "dft", "energy_above_hull_meV_per_atom": 247, "magnetic_order": "none"}, "notes_on_the_results": {"notes": ["By Löwdin's projections, Cl's p orbital along the axis of Vzz holds 1.24 electrons, and the two across it 1.92 each on average. These counts move charge from anions to cations, so they compare only between sites with like neighbours, and to about 0.03 electron. In our tests such counts followed large changes of a gradient, but not always those of about 10%.", "Where the asymmetry is near 1, Vzz's sign and axis say little.", "The remaining notes are on the crystal's structure and ground state.", "Its volume ends 8% smaller than in the measured structure from which it began. The calculation leaves out thermal and zero-point expansion."]}, "run_times": {"this_property": ["r²SCAN+rVV10 single point with electric field gradients (54 atoms, 96 k-points): 53 s on 16 vCPUs (Intel Xeon).", "r²SCAN+rVV10 single point (54 atoms, 96 k-points): 25 s on 16 vCPUs (AMD EPYC).", "Together these used 21 vCPU-minutes."]}}